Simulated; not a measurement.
{"formula": "C17H14O4", "space_group": "P-1", "property": "Bader charges", "method": {"name": "r²SCAN+rVV10, with Bader's analysis of the density", "program": "our DFT code", "known_error": "In our tests on over 100 crystals, our DFT code's and VASP's mean charges of an element differed by 0.01 e in the median, and by about 0.3 e at most, in perchlorates, where our DFT code's match a calculation with all the electrons."}, "notes": ["Sites are numbered by element in the order of the structure's list, and are given only where an element's atoms differ by 0.05 e or more.", "A Bader charge is not an oxidation state: in a salt it's usually smaller, and in an alloy it also counts how the atoms share the space.", "Our own script averages the atoms' charges, and gives any maximum of the density on a bond between two like atoms of a non-metal or metalloid to those atoms."], "caution": "The crystal's structure or ground state is in some doubt; see the notes after the results.", "values": {"mean_charges_e": {"C": 0.21, "H": 0.07, "O": -1.15}, "charges_of_unlike_sites_e": {"C1": 0.98, "C2": -0.03, "C3": 0.54, "C4": -0.01, "C5": -0.04, "C6": -0.07, "C7": -0.07, "C8": -0.04, "C9": 0.02, "C10": 0.92, "C11": -0.03, "C12": 0.44, "C13": 0.49, "C14": 0.02, "C15": 0.01, "C16": -0.03, "C17": 0.49, "H1": 0.08, "H2": 0.09, "H3": 0.08, "H4": 0.08, "H5": 0.09, "H6": 0.06, "H7": 0.1, "H8": 0.08, "H9": 0.04, "H10": 0.07, "H11": 0.06, "H12": 0.03, "H13": 0.05, "H14": 0.09, "O1": -1.16, "O2": -1.12, "O3": -1.2, "O4": -1.12}, "mean_basin_volumes_Å3": {"C": 9.6, "H": 5.9, "O": 14.8}}, "structure": {"cell": {"a": 6.07, "b": 7.194, "c": 14.255, "alpha": 87.57, "beta": 88.35, "gamma": 79.55}, "sites": [["C", "2i", 0.0114, 0.0861, 0.2267], ["C", "2i", 0.0377, 0.2697, 0.1808], ["C", "2i", 0.0705, 0.6237, 0.097], ["C", "2i", 0.1351, 0.4103, 0.8655], ["C", "2i", 0.1507, 0.5851, 0.8253], ["C", "2i", 0.2082, 0.7827, 0.2927], ["C", "2i", 0.2134, 0.9623, 0.262], ["C", "2i", 0.2426, 0.3069, 0.1445], ["C", "2i", 0.2374, 0.4229, 0.5984], ["C", "2i", 0.2402, 0.9138, 0.5426], ["C", "2i", 0.2599, 0.4811, 0.1022], ["C", "2i", 0.2762, 0.8418, 0.0223], ["C", "2i", 0.2707, 0.6061, 0.5824], ["C", "2i", 0.358, 0.4602, 0.354], ["C", "2i", 0.3892, 0.6486, 0.3344], ["C", "2i", 0.4093, 0.2972, 0.6419], ["C", "2i", 0.4687, 0.6627, 0.6054], ["H", "2i", 0.0508, 0.7332, 0.2853], ["H", "2i", 0.0859, 0.3787, 0.5769], ["H", "2i", 0.1468, 1.0169, 0.5901], ["H", "2i", 0.2033, 0.4154, 0.3371], ["H", "2i", 0.2367, 0.9872, 0.9953], ["H", "2i", 0.2772, 0.2949, 0.8665], ["H", "2i", 0.2538, 0.9713, 0.4712], ["H", "2i", 0.3086, 0.6117, 0.7951], ["H", "2i", 0.3407, 0.7493, 0.9653], ["H", "2i", 0.3668, 0.0192, 0.264], ["H", "2i", 0.3926, 0.1991, 0.1494], ["H", "2i", 0.3989, 0.8287, 0.078], ["H", "2i", 0.4204, 0.5067, 0.0751], ["H", "2i", 0.3859, 0.1539, 0.6585], ["O", "2i", 0.0698, 0.798, 0.0587], ["O", "2i", 0.1287, 0.7532, 0.542], ["O", "2i", 0.1772, 0.9556, 0.7628], ["O", "2i", 0.46, 0.8478, 0.5781]], "relaxed_in": "r²SCAN+rVV10", "starting_structure": "a measured one from the Crystallography Open Database"}, "ground_state": {"method": "r²SCAN+rVV10", "program": "our DFT code", "energy_above_hull_meV_per_atom": 249, "magnetic_order": "none"}, "notes_on_the_results": {"notes": ["The remaining notes are on the crystal's structure and ground state.", "Its volume ends 8% smaller than in the measured structure from which it began. The calculation leaves out thermal and zero-point expansion.", "In our tests on crystals of molecules, so narrow a gap in r²SCAN+rVV10 was typically 25 to 40% narrower than HSE06's, which may itself be too narrow."]}, "run_times": {"this_property": ["Our DFT code, r²SCAN+rVV10 single point with Bader charges (70 atoms, 72 k-points): 36 s on 16 vCPUs (AMD EPYC)."]}}